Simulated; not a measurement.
{"formula": "CuMg2GaSe4", "space_group": "I-42m", "property": "point defect", "of": {"defect": "Cu on Mg's site"}, "method": {"name": "HSE06 supercell at one k-point, with the atoms held where r²SCAN left them after a search in PBEsol, and corrected for its size", "program": "VASP 6.6.1, with our DFT code for the band gap and the permittivities, and pydefect 0.10.1 for the correction"}, "notes": ["Charges from +1 to −3 were calculated, in a supercell of 48 atoms whose images lie 10.8 Å apart. There, at one mean-value k-point, away from Γ, VASP relaxed 16 defect structures with PBEsol, and then, with r²SCAN, the best at each charge that the defect held. A relaxation stops, often at its first step in the second functional, once it is predicted to gain under 4 meV more in the first or 8 meV in the second, and that gain is counted. One that runs out of steps may have up to 50 meV left. The size correction (after Kumagai and Oba) uses a static permittivity of 8.4 to 8.6 by axis.", "VASP then ran HSE06 on four of the defect's structures and on the perfect cell, with the atoms held. Those are the states that were stable in r²SCAN or might become so, with any other spin that lay lowest in PBEsol but that neither of the two could hold, and the hybrid hasn't tested any other charge. The valence-band top is the perfect cell's highest level, moved by r²SCAN's step from its k-point to the true top, and the gap of 2.2 eV is HSE06's by our DFT code.", "Where Cu has a partly filled d or f shell, its levels are less sure, since its structures and spins come from semilocal functionals, and a hybrid too can misplace such a shell.", "Each charge's spin was chosen at a k-point that splits degenerate levels, and in PBEsol unless another came close there, so a higher one may be the true one. Only the nearest neighbours are listed, so longer bonds may be left out.", "The remaining notes are on the crystal's structure and ground state.", "r²SCAN puts Cu's and Ag's filled d levels too high, so such a compound's gap is typically 0.6 to 1.1 eV too narrow, and can close."], "caution": "Some of these results are doubtful; see the notes after them.", "values": {"host_band_gap_eV": 2.21, "stable_charges": [0, -1], "further_charges_may_be_stable": true, "transition_levels": [{"charges": "0/-1", "above_valence_band_eV": 0.65, "below_conduction_band_eV": 1.56}]}, "structure": {"cell": {"a": 5.779, "c": 11.509}, "sites": [["Cu", "2a", 0, 0, 0], ["Mg", "4d", 0, 0.5, 0.25], ["Ga", "2b", 0, 0, 0.5], ["Se", "8i", 0.2481, 0.2481, 0.3837]], "relaxed_in": "r²SCAN", "starting_structure": "a calculated one, made by putting other elements into a structure from the Materials Project or the Crystallography Open Database and relaxing it with the learned potential PET-OMat"}, "ground_state": {"method": "r²SCAN", "program": "our DFT code", "energy_above_hull_meV_per_atom": 30, "magnetic_order": "none"}, "notes_on_the_results": {"notes": ["A charge of +1 isn't counted, since its last carriers may belong to the host, and stay near the defect only in so small a cell. But it may be a real state of the defect.", "As the Fermi level rises through the gap, the defect's charge seems to go from +1 to 0, then −1. (+1/0) isn't settled, and came out 0.00 eV above the valence-band top and 2.21 eV below the conduction-band bottom. (0/−1) lies 0.65 eV above the valence-band top and 1.56 eV below the conduction-band bottom.", "Counting from the valence-band top, the study from r²SCAN's energies, in the same gap, has (0/−1) at 1.01 eV.", "At a charge of −1, it has 4 Se at 2.43 Å, where Mg had 4 Se at 2.56 Å. At a charge of 0, with one unpaired electron and 36% of the atoms' spin on one Cu, it has 4 Se at 2.43 to 2.47 Å, where Mg had 4 Se at 2.56 Å. At a charge of +1, with two unpaired electrons and 66% of the atoms' spin on four Cu and three Se, it has 4 Se at 2.43 Å, where Mg had 4 Se at 2.56 Å."], "on_the_method": {"known_error": "This sort of defect wasn't checked systematically, but donors' levels deeper than 0.1 eV were 0.3 eV from measured ones on average, and anion vacancies' 0.5 eV."}}, "run_times": {"this_property": ["Our DFT code, r²SCAN single point (8 atoms, 75 k-points): 12 s on 4 vCPUs (Intel Xeon Platinum 8488C).", "Our DFT code, HSE06 single point with band energies (8 atoms, 75 k-points, bands at 2 k-points): 62 s on 16 vCPUs (AMD EPYC).", "Our DFT code, r²SCAN single point with band energies (8 atoms, 5×5×5 k-mesh, bands at 4 k-points): 7 s on 4 vCPUs (Intel Xeon 6975P-C).", "Our DFT code, r²SCAN DFPT Γ-point phonons, permittivity and Born charges with their ground state (8 atoms, 147 k-points, further k-points of its own for the field's response): 2.2 min on 4 vCPUs (Intel Xeon 6975P-C).", "pydefect, finite-size charge corrections, 22 runs: 2 to 3 s each on 4 vCPUs, summing to 46 s.", "Its runs, timed or not, include those on the perfect crystal, and the semilocal search for the defect's structures."]}}